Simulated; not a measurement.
{"formula": "Zr3Bi", "space_group": "P4/mmm", "property": "optical response and colour of a metal", "method": {"name": "r²SCAN", "program": "dft", "known_error": "In our tests on 21 metals, its reflectance near 633 nm missed the measured one by 4 percentage points in the median, but by 19 to 28 in copper, TiN and AuAl₂, and in an earlier test by 38 in VN."}, "notes": ["The spectrum is that of independent particles, without local fields or spin–orbit coupling. The free electrons' damping isn't calculated, but taken as 0.1 eV. The transitions between bands are smeared by 0.1 eV, and their lifetimes, which would smooth peaks and dips, are left out.", "A reflectance is a flat surface's at normal incidence, and the colour is that of its mirror reflection in daylight. They and ε are means over polarisations. The film is free-standing and has that mean ε, and the sunlight is AM1.5G. The sphere is far smaller than the wavelength, and a value for a range is a mean over photon energy.", "These are the figures of the magnetic order that is given, and can change much with that order. The plasma energy and colour can be far off if the moments are false.", "The lowest plasmon is taken as the first energy at which ε₁ rises through zero with an ε₂ under 2, or under 5 if that zero is sharp. The strongest peak of energy loss can lie far higher. Over 8 eV ε₁ often grazes zero, so the plasmon can be many eV wide, and another zero could have counted. Its energy hasn't been tested against measurement."], "caution": "The crystal's structure or ground state is in some doubt; see the notes after the results.", "values": {"unscreened_plasma_energy_of_free_electrons_eV": 4.04, "polarisation_of_plasmon_and_onset": "none, as they are those of the mean ε", "lowest_plasmon_eV": 16.37, "interband_onset_eV": null, "reflectance_percent": {"450 nm": 52, "550 nm": 53, "633 nm": 54, "650 nm": 54}, "permittivity_at_633_nm": {"ε1": -0.42, "ε2": 19}, "interband_ε2": {"0.5 eV": 65, "0.75 eV": 45, "1 eV": 30, "1.25 eV": 33, "1.5 eV": 30, "2 eV": 19, "3 eV": 14, "5 eV": 14}, "plasmonic_quality_−ε1/ε2_at_633_nm": 0.02, "colour_CIELAB": {"L*": 78, "a*": -1, "b*": 2, "C*": 2}, "sunlight_absorbed_by_an_opaque_piece_percent": 41, "daylight_through_a_10_nm_film_percent": 23, "width_of_hyperbolic_range_eV": 0.0, "absorption_of_a_small_sphere_in_water_um2_per_um3": {"400 to 700 nm": 15, "700 to 1350 nm": 5.0}, "mean_interband_ε2_from_800_to_2500_nm": 38}, "structure": {"cell": {"a": 4.632, "c": 4.29}, "sites": [["Zr", "1a", 0, 0, 0], ["Zr", "2e", 0, 0.5, 0.5], ["Bi", "1c", 0.5, 0.5, 0]], "relaxed_in": "r²SCAN", "starting_structure": "a calculated one from the Alexandria database"}, "ground_state": {"method": "r²SCAN", "program": "dft", "energy_above_hull_meV_per_atom": 76, "magnetic_order": "antiferromagnetic", "kind_of_order_is_decided_in_this_method": false}, "notes_on_the_results": {"notes": ["The free electrons' plasma energy is 4.04 eV (4.1 across c and 4.0 along c). The mean ε₁ first rises through zero at 1.12 eV, but with an ε₂ of 31 that is too damped to count as a plasmon. The lowest zero that is sharp, or has little loss, is the plasmon at 16.37 eV.", "Up to 8 eV, the mean ε₂ of the transitions between bands has a local peak of 16 at 5.2 eV. It is already over 1 at 0.3 eV, the lowest energy that is looked at, so no onset is given. A clear window, in which it stays under 1 just above the plasmon, is looked for only where the plasmon lies under 5 eV.", "At 633 nm, by axis, ε is 1.4 + 20i across c and −4.1 + 19i along c. Depending on the polarisation, it reflects 52% across c and 57% along c, a contrast of 5 points.", "The absorption of a small sphere of it in water has no strong, clear peak between 0.5 and 5 eV, but rises to 36 μm² per μm³ by 5 eV. The sphere's plasmon needs ε₁ near −3.5 and a small ε₂.", "From 1.85 eV to 2.32 eV, ε₁ is negative for one polarisation and positive for another, and that is the widest of several such stretches. But to count as hyperbolic it has to be larger in size than ε₂ in both, and no such range is 0.05 eV wide. Within that stretch it comes nearest at 2.00 eV, where ε is 1.5 + 20i across c and −3.4 + 18i along c.", "The remaining notes are on the crystal's structure and ground state.", "The crystal lies 76 meV per atom above another structure of this formula, one from the Materials Project in space group I-4.", "The magnetic order is undecided, since the lowest states are too close to rank with confidence. DFT often gives a metal weak moments that the real one lacks, so this one's may not be real."]}, "run_times": {"this_property": ["r²SCAN single point with independent-particle optics (8 atoms, 1,078 k-points, 539-point k-mesh for the optics, 135 bands, k·p interpolation between the k-points, spin-polarised): 66 s on 16 vCPUs (Intel Xeon)."]}}